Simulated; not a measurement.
{"formula": "CdMn7O12", "space_group": "Im-3", "property": "magnetocrystalline anisotropy and orbital moments", "method": {"name": "r²SCAN with spin–orbit coupling, by second variation with a local stand-in for r²SCAN's exchange–correlation kernel in the spins' response", "program": "dft", "known_error": "On 20 ferromagnetic metals in our tests, given their measured structures and orders, it had the measured easy direction for 15 and the anisotropy constant within a factor of two for 10, but another order can reverse its sign."}, "notes": ["These values belong to the calculated collinear order, which may well not be the real one, and another order would have others.", "The finest k-mesh has 216 points, with 117 empty bands and a smearing of 0.1 eV.", "By its cubic symmetry the crystal has no anisotropy of second order.", "An element's sites are numbered as they come in the structure.", "The remaining notes are on the crystal's structure and ground state.", "r²SCAN+U can choose the wrong magnetic order, or give one to a crystal that really has none."], "caution": "The crystal's structure or ground state is in some doubt; see the notes after the results.", "structure": {"cell": {"a": 7.386}, "sites": [["Cd", "2a", 0, 0, 0], ["Mn", "6b", 0, 0.5, 0.5], ["Mn", "8c", 0.25, 0.25, 0.25], ["O", "24g", 0, 0.1786, 0.3097]], "relaxed_in": "r²SCAN+U (U = 1.7 eV on Mn)", "starting_structure": "a calculated one from the Materials Project"}, "values": {"anisotropy_constant_MJ_per_m3": null}, "ground_state": {"method": "r²SCAN+U", "program": "dft", "energy_above_hull_meV_per_atom": 30, "magnetic_order": "ferromagnetic", "kind_of_order_is_decided_in_this_method": false}, "notes_on_the_results": {"notes": ["None of the figures below is given as a value, since it is an oxide or a halide that comes out as a metal, which is often false and then spoils the anisotropy.", "Spin–orbit coupling is added to the collinear state by second variation. In r²SCAN the spin moments within atomic spheres are Mn1 3.37, Mn2 3.23 μB. This calculation leaves out the U, so its moments and gap differ from the ground state's. The net spin moment gives μ₀M = 1.56 T.", "Orbital moments within atomic spheres, in second variation, with the spins along a, and positive where parallel to the atom's spin: Mn1 −0.009; Mn2 −0.014 μB.", "The remaining notes are on the crystal's structure and ground state.", "The Mn ions lie on a symmetry axis and, by a rough count from the net moment, may have their d level partly filled, and no run started from a Jahn–Teller distortion that alternates from ion to ion. So r²SCAN+U could have missed a gap that needs such a distortion, or an order of the orbitals or charges.", "The ground state's Fermi level lies about 1.0 eV above a gap of about 0.4 eV, with 3 electrons between them for every 20 atoms.", "The crystal comes out as a metal with its U, which suits insulators: a U favours moments, and an order of charges or orbitals that would open a gap can be missed."]}, "run_times": {"this_property": ["r²SCAN single point with force-theorem magnetic anisotropy (20 atoms, 6×6×6 k-mesh, spin-polarised): 30 s on 16 vCPUs (AMD EPYC)."]}}